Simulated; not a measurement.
{"formula": "Sn2PSe", "space_group": "R-3m", "property": "plasma frequency and Fermi velocity", "method": {"name": "r²SCAN", "program": "The DFT code and BoltzTraP2 26.3.1", "known_error": "In our tests on 28 metals, its plasma frequencies missed the measured ones by 13% in the median and were mostly too high, most of all in the magnets Fe and FeSn, at 1.7 and 2.6 times the measured."}, "notes": ["BoltzTraP2 interpolated the bands from 213 irreducible k-points. The sums over the Fermi surface are at 300 K, without spin–orbit coupling. The plasma frequency is Drude's, unscreened. All electrons are taken to have one mean free path λ, which isn't calculated. Correlations that make electrons heavier are left out."], "values": {"plasma_frequency_eV": 5.67, "rms_fermi_velocity_1e5_m_per_s": 7.87, "resistivity_times_mean_free_path_1e-16_ohm_m2": 13.4, "lowest_plasma_frequency_eV": 5.57, "highest_plasma_frequency_eV": 5.72, "resistivity_times_mean_free_path_along_best_axis_1e-16_ohm_m2": 13.3, "resistivity_times_mean_free_path_along_worst_axis_1e-16_ohm_m2": 13.7}, "structure": {"cell": {"a": 4.049, "c": 20.236}, "sites": [["Sn", "6c", 0, 0, 0.2573], ["P", "3a", 0, 0, 0], ["Se", "3b", 0, 0, 0.5]], "relaxed_in": "r²SCAN", "starting_structure": "a calculated one from the Alexandria database"}, "ground_state": {"method": "r²SCAN", "program": "dft", "energy_above_hull_meV_per_atom": 87, "magnetic_order": "none"}, "notes_on_the_results": {"notes": ["The plasma frequency is 5.72 eV in the ab plane and 5.57 along c, with a root mean square of 5.67. On their own k-mesh, these sums have 0.48 states per eV and atom at the Fermi level.", "The resistivity times λ is 13.3 × 10⁻¹⁶ Ω m² in the ab plane and 13.7 along c, with a harmonic mean of 13.4."]}, "run_times": {"this_property": ["r²SCAN single point with band energies, 3 runs (4 atoms, 500 k-points): from 10 s (bands at 98 k-points) to 14 s (bands at 320 k-points) on 4 vCPUs (AMD EPYC), summing to 35 s.", "BoltzTraP2, band interpolation and Boltzmann transport, 2 runs (4 atoms, 2 bands): 8 s (98 irreducible k-points) and 8 s (213 irreducible k-points) on 4 vCPUs (Intel Xeon).", "Together these used 3.4 vCPU-minutes."]}}